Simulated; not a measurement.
{"property": "XPS core-level shifts at a defect", "host": "monoclinic HfO₂", "formula": "HfO2", "space_group": "P2_1/c", "defect": "Ba on a site of Hf next to an interstitial Li", "symbol": "Ba_Hf–Li_i(-1)", "charge": -1, "series": ["Core-level shifts of Li in monoclinic HfO₂", "Core-level shifts of Ba in monoclinic HfO₂", "Core-level shifts of the host's atoms around a guest on a site of Hf next to an interstitial Li in monoclinic HfO₂"], "method": "Every value is calculated by DFT, and not measured, in the plane-wave PAW program VASP 6.6.1. The cell has 144 sites, on a lattice from r²SCAN in our DFT code, with one mean-value k-point, a cutoff of 410 eV and the PAW files Ba_sv, Hf_sv_GW, Li_GW and O. The start is the lowest state of this charge in an earlier search of many sites, shapes and spins, in r²SCAN and HSE06. Its relaxation is in the meta-GGA r²SCAN, as a closed shell. That state's bonds, charges and core levels are used to choose at most three atoms, within 5.5 Å of the defect. On that structure, r²SCAN, the screened hybrid HSE06 and the GGA PBEsol give each one's binding energy as the difference of two total energies (ΔSCF), without and with a whole core hole. Its electron leaves the cell, the valence electrons relax, and the atoms and the other core electrons are held. The hole has no spin, and there is no spin–orbit coupling. Such an energy holds a constant of the PAW file, so only its shift is given, from a reference in the same supercell. Our own code aligns each cell with the perfect one by its far atoms' core levels, and takes out the potential of a charged defect's images, as Kumagai and Oba's point charges (Phys. Rev. B 89, 195205) in the crystal's calculated static permittivity. Bader charges are from critic2, with the smooth valence density summed in the whole density's basins, so they can differ from all-electron ones. The warm-ups start from neutral atoms' density, which in a charged cell draws a harmless warning from VASP's mixer (BRMIX).", "definitions": "A positive shift is to a higher binding energy. It's that between two peaks of one sample, with one Fermi level, in the limit of few defects. A defect that moves the Fermi level also moves all the peaks together, which isn't counted. A charged defect's own potential is counted, with no screening by free carriers or by a nearby defect of the other sign. The initial-state part is from the Kohn–Sham core level in the ground state, and the screening part is the rest, which is negative where the electrons screen the hole better than at the reference. The final state is the one that an SCF with a closed shell reached, and there are no satellites, widths or intensities. Few atoms lie beside a dilute defect, so a shift doesn't show that its peak could be seen. A small v is a vacancy.", "lab_check": "This method missed its lab check, whose mark was a mean miss of 25%. On 36 shifts of a host's atom with one or two known bonds changed, r²SCAN's mean miss was 0.63 eV, or 56% of the measured shifts' mean size (59% in HSE06 and 52% in PBEsol). Of the 34 that were measured at 0.3 eV or more, it gave 33 the right sign and 1 almost no shift, but it gave the smaller shift of Si–H in silicon the wrong sign. All are lines of O, C, Si, Ge or As, so no metal's line was checked, and none was measured at a lone defect in a bulk crystal. They are of the same bond at a surface, at an interface or in a film, where its strain, screening and charge differ. Our shift was too large in 13 of the 14 where our defect was charged (mostly O–H), and too small in 15 of the 22 where it was neutral. On 6 shifts between two forms of a guest, mostly in heavily doped or implanted samples, r²SCAN's mean miss was 2.55 eV (89%), with every sign right. Most of that miss is from two shifts in SiO₂ between forms of opposite charge, which it made about 2.5 times too large.", "known_error": "In our tests in r²SCAN, a cell about twice as large moved 35 shifts at 16 charged defects by a mean 0.02 eV (1.5% of their mean size) and at most 0.08, and 12 shifts at 6 neutral ones by a mean 0.04 eV (6%) and at most 0.15, at a deep defect in silicon. A cutoff of 600 eV with harder PAW files for the light elements moved 20 shifts by a mean 0.01 eV (0.7%). Like atoms' core levels in the perfect cells differ by up to 0.04 eV, and mostly by under 0.01, so a shift of under 0.1 eV means little. Searching 61 defects again, with three times the random moves, found a lower state at 7 of their 183 stable charges (4%).", "lines": [{"line": "Li 1s", "atom": "Li1", "which": "the defect's own Li", "neighbours_in_r²SCAN": "5 O at 1.83 to 2.27 Å and 4 Hf at 2.62 to 2.78 Å", "Bader_charge_in_r²SCAN_e": 0.82, "against": "the line of Li_Hf(-3) in the same crystal", "shift_eV": {"r²SCAN": 0.41, "HSE06": 0.34, "PBEsol": 0.29}, "agreement_between_methods": "The three methods agree on the sign. They span 0.12 eV, or 35% of their mean size.", "parts_in_r²SCAN_eV": {"initial_state": 1.15, "screening": -0.74}, "alignment_and_images_included_in_r²SCAN_eV": 0.54, "reference_sites_in_r²SCAN": [{"neighbours": "6 O at 1.94 to 2.52 Å", "Bader_charge_e": 0.89}]}, {"line": "Ba 3d", "atom": "Ba2", "which": "the defect's own Ba", "neighbours_in_r²SCAN": "8 O at 2.37 to 3.28 Å", "Bader_charge_in_r²SCAN_e": 1.57, "against": "the line of Ba_Hf(-2) in the same crystal", "shift_eV": {"r²SCAN": 0.37, "HSE06": 0.38, "PBEsol": 0.36}, "agreement_between_methods": "The three methods agree on the sign. They span 0.02 eV, or 5% of their mean size.", "parts_in_r²SCAN_eV": {"initial_state": 0.36, "screening": 0.01}, "alignment_and_images_included_in_r²SCAN_eV": 0.21, "reference_sites_in_r²SCAN": [{"neighbours": "7 O at 2.36 to 2.61 Å", "Bader_charge_e": 1.56}]}, {"line": "O 1s", "atom": "O5", "which": "the O whose bonds the defect changes most, or one of several such, which is on or near a site of its own, 1.9 Å from the nearest part of the defect", "neighbours_in_r²SCAN": "1 Li at 1.89 Å, 2 Hf at 1.95 to 2.06 Å and 1 Ba at 2.40 Å", "Bader_charge_in_r²SCAN_e": -1.33, "against": "the line of O on the same kind of site in the perfect crystal", "shift_eV": {"r²SCAN": -0.48, "HSE06": -0.48, "PBEsol": -0.46}, "shift_from_the_mean_line_of_all_its_sites_eV": {"r²SCAN": -0.73, "HSE06": -0.74, "PBEsol": -0.7}, "agreement_between_methods": "The three methods agree on the sign. They span 0.02 eV, or 4% of their mean size.", "parts_in_r²SCAN_eV": {"initial_state": -0.58, "screening": 0.1}, "alignment_and_images_included_in_r²SCAN_eV": -0.18, "reference_sites_in_r²SCAN": [{"share": 0.5, "neighbours": "4 Hf at 2.14 to 2.25 Å", "Bader_charge_e": -1.35, "shift_from_the_mean_eV": 0.24}, {"is_this_atom's": true, "share": 0.5, "neighbours": "3 Hf at 2.04 to 2.14 Å", "Bader_charge_e": -1.29, "shift_from_the_mean_eV": -0.24}]}], "structure_in_r²SCAN": {"shape": "One Li lies between the sites, with 5 O at 1.83 to 2.27 Å and 4 Hf at 2.62 to 2.78 Å. One Ba lies 0.31 Å from a 7-fold site of Hf, with 8 O at 2.37 to 3.28 Å. Those two atoms are 3.91 Å apart.", "largest_force_eV_per_Å": 0.04, "triplet_above_the_closed_shell_at_this_structure_and_k_point_eV": 4.55, "nearest_and_most_shifted_atoms": {"columns": "atom, x, y and z (Å from the defect's middle), Bader charge (e), and initial-state shift (eV; Ba 3d, Hf 4f, Li 1s and O 1s) from its own site in the perfect crystal, or for one of the defect's own atoms from its reference", "rows": ["Li1 0.888 -1.460 0.955 +0.82 +1.15", "Ba2 -0.887 1.460 -0.955 +1.57 +0.36", "O3 -0.328 -2.819 1.049 -1.35 +0.10", "O4 0.118 -0.312 2.167 -1.33 -0.22", "O5 0.901 0.065 -0.164 -1.33 -0.58", "O6 2.423 -2.407 0.129 -1.40 +0.00", "O7 1.979 -2.441 2.691 -1.39 -0.10", "O8 0.068 3.534 -1.577 -1.27 -0.89", "O9 -1.969 -0.071 -2.479 -1.33 -0.61", "O10 -0.253 2.297 1.367 -1.28 -0.67", "O11 -2.380 -0.094 0.455 -1.33 -0.50", "O12 -2.348 2.807 -2.642 -1.35 -0.68", "Hf13 1.894 -1.039 -1.422 +2.59 -0.40", "O14 -2.792 2.836 0.279 -1.34 -0.66", "Hf15 1.362 -4.042 1.365 +2.62 -0.15", "Hf16 -1.646 -1.406 1.847 +2.62 -0.19", "O17 3.214 0.134 0.442 -1.34 -0.73"]}, "references": {"Ba_Hf(-2)": "One Ba lies on a 7-fold site of Hf, with 7 O at 2.36 to 2.61 Å.", "Li_Hf(-3)": "One Li lies on a 7-fold site of Hf, with 6 O at 1.94 to 2.52 Å."}, "primitive_cell_Å": ["5.1136 0.0000 -0.0068", "0.0000 5.1816 0.0000", "-0.8647 0.0000 5.2237"], "supercell_matrix": [[-1, 2, -1], [1, 2, 1], [2, -1, -1]], "nearest_image_Å": 12.4}, "run_times": ["r²SCAN relaxation in VASP, with core levels and a triplet's single point, 3 runs (144 to 145 atoms): 683 to 2,510 s each on 16 vCPUs (AMD EPYC, Intel Xeon).", "r²SCAN relaxation of the perfect cell in VASP, with core levels and Bader charges (144 atoms): 341 s on 16 vCPUs (AMD EPYC).", "r²SCAN single point in VASP, and its Bader charges in critic2, 4 runs (144 to 145 atoms): 187 to 318 s each on 16 vCPUs (AMD EPYC, Intel Xeon).", "r²SCAN single points without a core hole and with each, in VASP, from a semilocal warm-up, 4 runs (144 to 145 atoms): 470 to 2,586 s each on 16 vCPUs (AMD EPYC, Intel Xeon).", "HSE06 single point without a core hole, in VASP, from a semilocal warm-up, 4 runs (144 to 145 atoms): 1,096 to 2,766 s each on 16 vCPUs (AMD EPYC, Intel Xeon).", "HSE06 single point with a core hole, in VASP, from a semilocal warm-up, 7 runs (144 to 145 atoms): 1,099 to 2,638 s each on 16 vCPUs (AMD EPYC, Intel Xeon).", "PBEsol single points without a core hole and with each, in VASP, from a semilocal warm-up, 4 runs (144 to 145 atoms): 282 to 817 s each on 16 vCPUs (AMD EPYC, Intel Xeon).", "PBEsol single point without a core hole, in VASP, from a semilocal warm-up (144 atoms): 222 s on 16 vCPUs (AMD EPYC)."]}